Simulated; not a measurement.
{"formula": "MnRh14Pt", "space_group": "P4/mmm", "property": "relaxed structure and formation energy", "method": {"name": "r²SCAN", "program": "dft", "known_error": "On magnetic metals in our tests, it missed measured formation enthalpies by 0.08 eV per atom and volumes by 2% on average. Its competing phases and elements may have used any of our builds. Put on one zero, their energies agreed within 0.13 meV per atom in nine of ten, but about one magnetic run in fifty ended in another state."}, "notes": ["A learned potential took the relaxation's first steps, and DFT finished it. No distortion of lower symmetry was looked for, except any that an order of spins or orbitals brings, so the crystal may be unstable against one.", "The values with spin–orbit coupling rest on a further run, with no atom moved and the spins started along c. All the others leave it out.", "The hull is built from a list of measured and predicted phases of these elements, in the same method. Most of those were relaxed by a learned potential and then loosely by DFT, which in a few left the potential's cell as it was.", "In our tests the cohesive energies of 22 transition metals missed by 0.4 eV per atom on average, and a compound carries its elements' errors in proportion.", "The states at the Fermi level are averaged over about 0.1 eV.", "A label such as Rh1 counts that element's sites, in the structure's order.", "The formation energy is relative to antiferromagnetic δ-Mn (lower in r²SCAN than its usual form), fcc Rh and fcc Pt.", "Our list of phases has no other structure of this formula, so none was compared.", "r²SCAN can give a metal moments that are too large, or that the real one lacks, and can choose the wrong order."], "structure": {"cell": {"a": 5.386, "c": 7.627}, "sites": [["Mn", "1a", 0, 0, 0], ["Rh", "1b", 0, 0, 0.5], ["Rh", "1d", 0.5, 0.5, 0.5], ["Rh", "2e", 0, 0.5, 0.5], ["Rh", "2f", 0, 0.5, 0], ["Rh", "8r", 0.249, 0.249, 0.2525], ["Pt", "1c", 0.5, 0.5, 0]], "relaxed_in": "r²SCAN", "before_relaxation": {"source": "a calculated one from the Alexandria database", "space_group": "P4/mmm", "cell": {"a": 5.441, "c": 7.69}, "sites": [["Mn", "1a", 0, 0, 0], ["Rh", "1b", 0, 0, 0.5], ["Rh", "1d", 0.5, 0.5, 0.5], ["Rh", "2e", 0, 0.5, 0.5], ["Rh", "2f", 0, 0.5, 0], ["Rh", "8r", 0.2482, 0.2482, 0.251], ["Pt", "1c", 0.5, 0.5, 0]]}}, "values": {"formation_energy_eV_per_atom": -0.064, "energy_above_hull_meV_per_atom": 31, "cohesive_energy_eV_per_atom": 5.38, "band_gap_eV": 0.0, "states_at_fermi_level_per_eV_per_atom": 1.17, "unenhanced_sommerfeld_coefficient_mJ_per_K2_per_mol_of_atoms": 2.77, "density_g_per_cm3": 12.69, "volume_Å3_per_atom": 13.83, "magnetic_order": "antiferromagnetic", "kind_of_order_is_decided_in_this_method": true, "net_moment_μB_per_formula_unit": 0.0, "formation_energy_with_spin_orbit_eV_per_atom": -0.065, "band_gap_with_spin_orbit_eV": 0.0, "states_at_fermi_level_with_spin_orbit_per_eV_per_atom": 1.17, "dimensions_of_bonding": 3, "is_polar": false, "nearest_neighbours_Å": {"Rh–Rh": 2.68, "Mn–Rh": 2.69, "Rh–Pt": 2.69}, "neighbours": {"Mn": "12 Rh (4 at 2.69 and 8 at 2.70 Å) [cuboctahedron]", "Rh1, Rh2 and Rh3": "12 Rh at 2.68 to 2.69 Å [cuboctahedron]", "Rh4": "2 Mn at 2.69 Å, 2 Pt at 2.69 Å and 8 Rh at 2.71 Å [cuboctahedron]", "Rh5": "10 Rh at 2.68 to 2.71 Å, 1 Mn at 2.70 Å and 1 Pt at 2.71 Å [cuboctahedron]", "Pt": "12 Rh (4 at 2.69 and 8 at 2.71 Å) [cuboctahedron]"}, "shortest_distances_of_other_pairs_Å": {"Mn–Pt": 3.81}, "lowest_mixture_of_other_formulas": [{"formula": "Rh", "share_of_atoms": 0.875}, {"formula": "MnPt", "space_group": "P4/mmm", "share_of_atoms": 0.125, "formation_energy_eV_per_atom": -0.76, "structure_is_from": "the Materials Project"}], "energy_above_that_mixture_meV_per_atom": 31}, "run_times": {"relaxation_and_ground_state": ["The learned potential PET-OMat, first guess at the structure, which DFT may not use (16 atoms): 6 s on 4 vCPUs (AMD EPYC).", "r²SCAN single point, 2 runs (16 atoms, spin-polarised): 61 s (36 k-points) and 1.7 min (192 k-points, light settings) on 4 vCPUs (Intel Xeon).", "r²SCAN relaxation, 2 runs (spin-polarised): 13 s (16 atoms, 245 k-points, 5 steps) and 83 s (32 atoms, 392 k-points, 4 steps) on 16 vCPUs.", "r²SCAN single point, 2 runs (16 atoms, spin-polarised, light settings): 38 s (192 k-points) and 38 s (200 k-points) on 4 vCPUs (Intel Xeon).", "r²SCAN single point, 9 runs (spin-polarised): from 6 s (16 atoms, 250 k-points, light settings) to 83 s (32 atoms, 392 k-points) on 16 vCPUs, summing to 5.4 min.", "r²SCAN single point with band energies (32 atoms, 392 k-points, bands at 61 k-points, spin-polarised): 1.9 min on 16 vCPUs (Intel Xeon).", "r²SCAN single point with density of states (32 atoms, 75 k-points, 600-point k-mesh for the density of states, spin-polarised): 72 s on 16 vCPUs (Intel Xeon).", "r²SCAN+SOC single point with density of states (32 atoms, 75 k-points, 600-point k-mesh for the density of states): 3.4 min on 16 vCPUs (Intel Xeon).", "Together these used 3.9 vCPU-hours."]}}